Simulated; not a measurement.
{"formula": "Ba2Ag(PO4)2", "space_group": "C2/m", "property": "effective masses", "method": {"name": "r²SCAN without spin–orbit coupling or phonons, as the bare bands' conductivity masses, averaged over each edge's carriers at 300 K", "program": "The DFT code and BoltzTraP2 26.3.1", "known_error": "We have no test on magnets or on bands as narrow as its electrons' and holes', whose masses depend strongly on the functional, and whose real carriers often hop as small polarons."}, "notes": ["A carrier's mass is the harmonic mean over directions.", "The distance to the next band is the least at one k-point, among the states within 0.1 eV of the edge.", "The masses are averaged over magnetic domains.", "The moments are held in their order, which a real crystal may have lost at 300 K. Another order, even of nearly the same energy, can halve or double a heavy mass.", "Values are capped at 50 mₑ. A heavier mass is only rough, and the interpolation's noise can make it far too light.", "The remaining notes are on the crystal's structure and ground state.", "r²SCAN can choose the wrong magnetic order, or give one to a crystal that really has none."], "caution": "Some of these results are doubtful; see the notes after them.", "structure": {"cell": {"a": 12.289, "b": 5.302, "c": 6.878, "beta": 104.54}, "sites": [["Ag", "2a", 0, 0, 0], ["Ba", "4i", 0.3281, 0, 0.2878], ["P", "4i", 0.3589, 0, 0.7936], ["O", "4i", 0.242, 0, 0.6457], ["O", "4i", 0.4514, 0, 0.6829], ["O", "8j", 0.1348, 0.2649, 0.067]], "relaxed_in": "r²SCAN", "starting_structure": "a calculated one, made by putting other elements into a structure from the Materials Project or the Crystallography Open Database and relaxing it with the learned potential PET-OMat"}, "values": {"electron_mass_mₑ": 4.4, "electron_masses_by_direction_mₑ": {"along b": 1.9, "at 2° from a": 6.5, "at 2° from the normal to the ab plane": "over 50"}, "electron_density_of_states_mass_mₑ": 6.3, "effective_density_of_conduction_states_at_300_K_per_cm3": 4e+20, "distance_to_the_next_conduction_band_of_its_spin_eV": 3.23, "hole_mass_mₑ": 4.1, "hole_masses_by_direction_mₑ": {"along b": 1.9, "at 5° from a": 5.5, "at 5° from the normal to the ab plane": 49}, "hole_density_of_states_mass_mₑ": 6.0, "effective_density_of_valence_states_at_300_K_per_cm3": 3.7e+20, "distance_to_the_next_valence_band_of_its_spin_eV": 0.72}, "ground_state": {"method": "r²SCAN", "program": "dft", "energy_above_hull_meV_per_atom": 0, "magnetic_order": "antiferromagnetic"}, "notes_on_the_results": {"notes": ["Electrons: 1.93 mₑ along b, 6.47 at 2° from a and 130 at 2° from the normal to the ab plane, with a harmonic mean of 4.42. Their density-of-states mass, with all bands and valleys, is 6.31 mₑ. At the edge's own wavevector, the next band of its spin lies 4.30 eV higher. Among the states within 0.1 eV of the edge, that vertical distance falls to about 3.23 eV.", "The gap of these bands, 0.82 eV, is well under HSE06's, 2.21, so their edges may be other states than the real ones, or have other shapes.", "The magnetic cell is twice as large as the crystal's primitive cell. That folds the bands, so the next band can be the same one, brought from another wavevector.", "The remaining notes are on the crystal's structure and ground state.", "Without a U, the gap in r²SCAN of a compound with moments on an open d shell can be several times too narrow."]}, "run_times": {"this_property": ["r²SCAN single point with band energies, 6 runs (26 atoms, 108 k-points, spin-polarised): from 30 s (bands at 1 k-point) to 1.9 min (bands at 320 k-points) on 16 vCPUs (AMD EPYC), summing to 6.7 min.", "BoltzTraP2, band interpolation and Boltzmann transport (26 atoms, 4 bands, 424 irreducible k-points): 4 s on 4 vCPUs (AMD EPYC).", "Together these used 1.8 vCPU-hours."]}}